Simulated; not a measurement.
{"formula": "Nb3Pb", "space_group": "Pm-3n", "property": "Bader charges", "method": {"name": "r²SCAN, with Bader's analysis of the density", "program": "our DFT code", "known_error": "In our tests on over 100 crystals, our DFT code's and VASP's mean charges of an element differed by 0.01 e in the median, and by about 0.3 e at most, in perchlorates, where our DFT code's match a calculation with all the electrons."}, "notes": ["A Bader charge is not an oxidation state: in a salt it's usually smaller, and in an alloy it also counts how the atoms share the space.", "Our own script averages the atoms' charges, and gives any maximum of the density on a bond between two like atoms of a non-metal or metalloid to those atoms.", "Electrons between the atoms, as in an electride, count as an atom's unless the density has a maximum there.", "The values leave out spin–orbit coupling."], "caution": "The crystal's structure or ground state is in some doubt; see the notes after the results.", "structure": {"cell": {"a": 5.352}, "sites": [["Nb", "6c", 0.25, 0, 0.5], ["Pb", "2a", 0, 0, 0]], "relaxed_in": "r²SCAN", "starting_structure": "a measured one from the Crystallography Open Database"}, "values": {"mean_charges_e": {"Nb": 0.34, "Pb": -1.01}, "mean_basin_volumes_Å3": {"Nb": 17.7, "Pb": 23.4}}, "ground_state": {"method": "r²SCAN", "program": "our DFT code", "energy_above_hull_meV_per_atom": 34, "magnetic_order": "ferromagnetic", "kind_of_order_is_decided_in_this_method": false}, "notes_on_the_results": {"notes": ["The remaining notes are on the crystal's structure and ground state.", "DFT often gives a metal weak moments that the real one lacks, so this one's may not be real."]}, "run_times": {"this_property": ["Our DFT code, r²SCAN single point with Bader charges (8 atoms, 9×9×9 k-mesh, spin-polarised): 43 s on 4 vCPUs (AMD EPYC)."]}}